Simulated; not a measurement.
{"formula": "Ga2SbAs", "space_group": "I-42d", "property": "band gap's change with temperature", "method": {"name": "the non-adiabatic theory of Allen, Heine and Cardona, with r²SCAN's electrons and harmonic phonons from displaced atoms in a supercell, and a learned potential's thermal expansion", "program": "VASP 6.6.1, with our DFT code for the Born charges, the electronic permittivity and the expansion's effect on the gap; UPET 0.3.1 for the learned potentials; phonopy 4.13.0 to test the phonons; and our own scripts for the force constants, the longest polar waves, Fröhlich's estimate and the expansion", "known_error": "In our tests on tetrahedral group IV, III–V and II–VI semiconductors, 12 slopes near 300 K were typically 12% off measurement, mostly too gentle, and 15 zero-point shifts 40% off (most against the values in Miglio et al., arXiv:2011.12765), mostly too large in size, but other crystals may err far more: in LiH the method missed nearly all of the gap's measured fall from 0 to 300 K."}, "notes": ["Each shift, and each change of the cell, is from the static crystal, whose atoms are at rest. A band edge's shift is positive upward in energy. The edges' wave vectors are the ground state's, and a real or warm crystal may order its valleys otherwise. Excitons, spin–orbit coupling and the phonons' anharmonicity are left out.", "The thermal expansion is by the quasi-harmonic approximation to first order, in the learned potential PET-OMAD, on a structure that the potential relaxed and DFT didn't. Its strains are put on the cell that is given, and DFT gives their effect on the gap.", "Such potentials' expansions are typically 10 to 20% off measurement, and sometimes far more, and they often err on which axis expands more.", "The phonons were calculated in one supercell, of 64 atoms and with one wave vector for its electrons, and interpolated to a mesh of 16×16×16, with a correction for longer polar waves.", "With Sb, spin–orbit coupling can change an edge and its shift.", "The vibrations are calculated without rVV10, in the cell that was relaxed with it.", "Fröhlich's binding, αħω, is what the field of the polar phonons alone would give a carrier at its band edge, and is only for comparison. Its mass is the square of the mean of √m over directions and over the edge's bands, a polar phonon's energy from the edge.", "The gap at 300 K is the ground state's gap without spin–orbit coupling plus the shift, so it has that gap's error.", "The remaining notes are on the crystal's structure and ground state.", "Without spin–orbit coupling, a narrow gap in r²SCAN+rVV10 of a compound of Sb, Te, Hg or Tl can be too wide as well as too narrow.", "With spin–orbit coupling a gap in r²SCAN+rVV10 is usually too narrow, so it needn't be nearer the real one than the gap without."], "values": {"slope_at_300_K_meV_per_K": -0.38, "zero_point_shift_meV": -56, "shift_at_300_K_meV": -135, "change_from_0_to_300_K_meV": -79, "band_gap_at_300_K_in_r²SCAN+rVV10_eV": 0.56, "by_vibrations_at_a_fixed_lattice": {"slope_at_300_K_meV_per_K": -0.21, "zero_point_shift_meV": -24, "shift_at_300_K_meV": -71}, "by_thermal_expansion": {"slope_at_300_K_meV_per_K": -0.18, "zero_point_shift_meV": -32, "shift_at_300_K_meV": -64}, "valence_edge_at_a_fixed_lattice": {"at": "Γ", "slope_at_300_K_meV_per_K": 0.12, "zero_point_shift_meV": 15, "shift_at_300_K_meV": 41}, "conduction_edge_at_a_fixed_lattice": {"at": "Γ", "slope_at_300_K_meV_per_K": -0.09, "zero_point_shift_meV": -9, "shift_at_300_K_meV": -30}, "frohlich_coupling": {"hole": 0.09, "electron": 0.031}, "frohlich_binding_meV": {"hole": 3, "electron": 1}, "frohlich_mass_m_e": {"hole": 0.33, "electron": 0.04}, "mean_electronic_permittivity": 13.5, "mean_static_permittivity": 15.1, "mean_polar_phonon_meV": 32, "mean_phonon_meV": 20, "rms_displacement_along_one_axis_pm": {"Ga": {"0 K": 4.4, "300 K": 9.8}, "As": {"0 K": 4.1, "300 K": 8.9}, "Sb": {"0 K": 3.7, "300 K": 9.1}}, "volume_change_in_a_learned_potential_percent": {"0 K": 0.41, "300 K": 0.83}, "axes_change_at_300_K_in_a_learned_potential_percent": {"a": 0.27, "c": 0.29}}, "measured": ["Measured on GaAs0.5Sb0.5 (alloy, F-43m): band gap 0.81 eV."], "structure": {"cell": {"a": 5.88, "c": 11.717}, "sites": [["Ga", "8d", 0.2749, 0.25, 0.125], ["Sb", "4a", 0, 0, 0], ["As", "4b", 0, 0, 0.5]], "relaxed_in": "r²SCAN+rVV10", "starting_structure": "a calculated one from the Alexandria database"}, "ground_state": {"method": "r²SCAN+rVV10", "program": "our DFT code", "energy_above_hull_meV_per_atom": 17, "band_gap_eV": 0.7, "band_gap_with_spin_orbit_eV": 0.55, "magnetic_order": "none"}, "notes_on_the_results": {"notes": ["A second learned potential, PET-MAD, gives its own expansion, likewise of a structure that it relaxed, which moves the gap by −30 meV at 0 K and −62 meV at 300 K, with a slope of −0.170 meV/K.", "Halving that mesh moves the shifts at 0 and 300 K by 2 and 1 meV, and the slope by 0.01 meV/K.", "In VASP's runs for the vibrations, the gap between the wave vectors of the ground state's edges is 0.68 eV before any shift."]}, "run_times": {"this_property": ["Our DFT code, r²SCAN single point (8 atoms, 200 k-points): 10 s on 4 vCPUs (AMD EPYC).", "Our DFT code, r²SCAN DFPT permittivity and Born charges with their ground state (8 atoms, 200 k-points, further k-points of its own for the field's response): 61 s on 16 vCPUs (AMD EPYC).", "The learned potential PET-OMAD, relaxation, and quasi-harmonic phonons in supercells (8-atom unit cell): 1.9 min on 4 vCPUs (AMD EPYC).", "Our DFT code, r²SCAN+rVV10 single point, 7 runs (8 atoms, 200 k-points): 10 to 17 s each on 4 vCPUs (AMD EPYC), summing to 98 s.", "Our DFT code, r²SCAN+rVV10 single point with band energies, 8 runs (8 atoms, 147 k-points): from 9 s (bands at 4 k-points) to 21 s (bands at 37 k-points) on 4 vCPUs (AMD EPYC), summing to 2.0 min.", "The learned potential PET-MAD, relaxation, and quasi-harmonic phonons in supercells (8-atom unit cell): 3.2 min on 4 vCPUs (AMD EPYC)."]}}